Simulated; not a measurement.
{"formula": "LuNiO3", "space_group": "P2_1/c", "property": "relaxed structure and formation energy", "method": {"name": "r²SCAN+U (U = 2.4 eV on Ni)", "program": "dft", "known_error": "On oxides and halides with a U in our tests, it missed measured formation enthalpies by 0.03 eV per atom and volumes by 1% on average. Its competing phases and elements may have used one too. Put on one zero, their energies agreed within 0.13 meV per atom in nine of ten, but about one magnetic run in fifty ended in another state."}, "notes": ["The hull is built from a list of measured and predicted phases of these elements, in the same method. Most of those were relaxed by a learned potential and then loosely by DFT, which in a few left the potential's cell as it was.", "The energies of the metals with a U, and of O₂, F₂ and Cl₂, each have a shift that is fitted to measured formation enthalpies.", "A label such as Ni1 counts that element's sites, in the structure's order.", "The measured crystal that matches it was made under high pressure, and may be only metastable at normal pressure.", "The formation energy is relative to hcp Lu (ferromagnetic in r²SCAN, unlike the real metal; the moments lower that metal by about 25 meV per Lu atom), Ni's fitted energy and O₂'s fitted energy.", "In our tests on oxides of divalent Mn or Ni, the gap in r²SCAN with a U was mostly too narrow, by up to 1.8 eV.", "r²SCAN+U can choose the wrong magnetic order, or give one to a crystal that really has none."], "caution": "Some of these results are doubtful; see the notes after them.", "structure": {"cell": {"a": 5.107, "b": 5.483, "c": 8.932, "beta": 124.67}, "sites": [["Lu", "4e", 0.2272, 0.0776, 0.7494], ["Ni", "2a", 0, 0, 0], ["Ni", "2d", 0.5, 0, 0.5], ["O", "4e", 0.143, 0.187, 0.4458], ["O", "4e", 0.2604, 0.7028, 0.4422], ["O", "4e", 0.3696, 0.0373, 0.2567]], "relaxed_in": "r²SCAN+U (U = 2.4 eV on Ni)", "before_relaxation": {"source": "a measured one from the Crystallography Open Database", "space_group": "P2_1/c", "cell": {"a": 5.111, "b": 5.498, "c": 8.932, "beta": 124.74}, "sites": [["Lu", "4e", 0.2257, 0.0779, 0.7491], ["Ni", "2a", 0, 0, 0], ["Ni", "2d", 0.5, 0, 0.5], ["O", "4e", 0.141, 0.1888, 0.4461], ["O", "4e", 0.2622, 0.7004, 0.4446], ["O", "4e", 0.3678, 0.0367, 0.2557]]}}, "values": {"formation_energy_eV_per_atom": -2.481, "energy_above_hull_meV_per_atom": 0, "band_gap_eV": 0.45, "gap_is_direct": false, "least_direct_gap_eV": 0.56, "density_g_per_cm3": 9.1, "volume_Å3_per_atom": 10.28, "magnetic_order": "ferromagnetic", "kind_of_order_is_decided_in_this_method": true, "net_moment_μB_per_formula_unit": 1.0, "dimensions_of_bonding": 3, "is_polar": false, "nearest_neighbours_Å": {"Ni–O": 1.89, "Lu–O": 2.18}, "neighbours": {"Lu": "8 O at 2.18 to 2.59 Å [1 more O at 3.08 Å]", "Ni1": "6 O (2 at 1.98, 2 at 2.01 and 2 at 2.03 Å) [NiO₆ octahedron]", "Ni2": "6 O (2 at 1.89, 2 at 1.90 and 2 at 1.92 Å) [NiO₆ octahedron]", "O1": "2 Ni at 1.90 and 2.03 Å and 3 Lu (1 at 2.23, 1 at 2.41 and 1 at 2.56 Å)", "O2": "2 Ni at 1.92 and 2.01 Å (144° apart) and 3 Lu (1 at 2.24, 1 at 2.39 and 1 at 2.59 Å)", "O3": "2 Ni at 1.89 and 1.98 Å (143° apart) and 2 Lu at 2.18 and 2.22 Å"}, "shortest_distances_of_other_pairs_Å": {"Lu–Ni": 2.95, "Lu–Lu": 3.6, "Ni–Ni": 3.67}, "lowest_mixture_of_other_formulas": [{"formula": "Lu2O2(O2)", "space_group": "C2/m", "share_of_atoms": 0.429, "formation_energy_eV_per_atom": -3.296, "structure_is_by_analogy": true}, {"formula": "Ni7O8", "space_group": "Fm-3m", "share_of_atoms": 0.429, "formation_energy_eV_per_atom": -1.166, "structure_is_from": "our own calculations"}, {"formula": "Lu2O3", "space_group": "Ia-3", "share_of_atoms": 0.143, "formation_energy_eV_per_atom": -3.949, "structure_is_from": "the Materials Project"}], "energy_above_that_mixture_meV_per_atom": -5}, "measured": ["Measured at an unlisted temperature: a = 5.111 Å, b = 5.498 Å, c = 8.932 Å and β = 124.74° (Alonso et al., Physical Review B 61, 1756, 2000; COD 1525572). That crystal was made under high pressure. The relaxed volume is 0.3% smaller. In the measured cell, the relaxed fractional coordinates put every atom within 0.03 Å of its measured place.", "The measured magnetic order is antiferromagnetic, at 2 K, by neutron diffraction, on a powder (Serrano-Sánchez et al., 2022).", "The measured ordered moment of its Ni atoms is 1.4 μB, the larger of two Ni sites' moments, at 2 K, by neutron diffraction, on a powder (Serrano-Sánchez et al., 2022).", "The measured Néel temperature is 125 K, from susceptibility and specific heat, on a powder (Serrano-Sánchez et al., 2022).", "A real order can be non-collinear, or repeat over a longer distance than any of the few arrangements that are calculated.", "An ordered moment that is measured by neutrons includes the orbital part, and in an antiferromagnet is lowered by zero-point fluctuations of the spins, while a calculated one is the spin within a sphere.", "Measured: volume 10.31 Å³/atom (diffraction)."], "notes_on_the_results": {"notes": ["DFT reaches this structure both by itself and after a learned potential has taken the relaxation's first steps. No distortion of lower symmetry was looked for, except any that an order of spins or orbitals brings, so the crystal may be unstable against one.", "Through its 8 O, Lu shares faces with 2 Ni, edges with 4 Lu and 4 Ni, and corners with 6 Lu and 2 Ni. Through its 6 O, each Ni shares faces with 2 Lu, edges with 4 Lu, and corners with 2 Lu and 6 Ni (Ni–O–Ni 143 to 145°).", "Another structure of this formula, one from the Materials Project in space group Pnma, lies 3 meV per atom above the crystal, which counts as a tie, and has nearly the same volume.", "The relaxed crystal is itself among the listed phases, one from the Materials Project, and the Materials Project or the COD lists a sample in its space group.", "Occupations of the d shells' natural orbitals, out of 1 for each spin, with U = 2.4 eV on Ni: Ni1, majority 1.00 × 2, 0.99, 0.94, 0.93 and minority 0.99 × 3, 0.20, 0.18; Ni2, majority 1.00 × 2, 0.99, 0.71, 0.68 and minority 1.00 × 2, 0.99, 0.39, 0.36.", "The electrons with a U may settle in several states, and this is the lowest that a search found in this cell.", "The band gap is indirect, from the zone-boundary point k = (0.5, 0, 0) to a point near k = (0.34, 0.4, −0.33). Both edges of the gap belong to the majority spin. The least direct gap within one spin lies at the zone-boundary point k = (0, 0.5, 0.5). Here k is in the reciprocal axes of the conventional cell."]}, "run_times": {"relaxation_and_ground_state": ["r²SCAN+U single point, 21 runs (20 atoms): from 13 s (24 k-points, spin-polarised, light settings) to 46 s (48 k-points, spin-polarised) on 4 vCPUs (AMD EPYC), summing to 10 min.", "r²SCAN+U single point, 22 runs (spin-polarised): from 13 s (20 atoms, 96 k-points, light settings) to 87 s (40 atoms, 96 k-points) on 16 vCPUs (AMD EPYC), summing to 14 min.", "r²SCAN+U search for the lowest filling of the orbitals, 4 runs (20 atoms, 12 k-points, spin-polarised, light settings): 22 to 46 s each on 4 vCPUs (AMD EPYC), summing to 2.5 min.", "r²SCAN+U relaxation, 8 runs (spin-polarised): from 15 s (20 atoms, 54 k-points, 6 steps) to 3.6 min (40 atoms, 48 k-points, 12 steps) on 16 vCPUs (AMD EPYC), summing to 9.7 min.", "r²SCAN+U single point, 5 runs (spin-polarised, light settings): from 31 s (20 atoms, 96 k-points) to 2.2 min (40 atoms, 48 k-points) on 16 vCPUs (AMD EPYC), summing to 6.0 min.", "r²SCAN+U single point with band energies, 3 runs (20 atoms, 192 k-points, spin-polarised): from 26 s (bands at 15 k-points) to 43 s (bands at 201 k-points) on 16 vCPUs (AMD EPYC), summing to 1.8 min.", "Together these used 9.2 vCPU-hours."]}}